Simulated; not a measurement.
{"formula": "RbVO2(SO4)·3H2O", "space_group": "P2_1", "property": "Seebeck coefficient against doping and temperature", "of": {"carriers": "holes"}, "method": {"name": "Boltzmann equation at a constant relaxation time, on HSE06's bands with spin–orbit coupling, as our own script fitted them to its levels and r²SCAN's", "program": "The DFT code and BoltzTraP2 26.3.1", "known_error": "In our only tests with gaps over 1 eV in r²SCAN, on three oxides and TiCoSb, whose gaps reach 2.2 eV, it fell short of all 14 measured coefficients, typically by a third. Our checks add no k-points between the lines that a note describes, so a value can occasionally be off by several times what they show, above all where many bands cross near an edge, as in a supercell."}, "notes": ["Each mass is that of one parabolic band with as many holes and the same conductivity or Seebeck coefficient.", "The values without an axis are for grains of all orientations side by side. In so low a symmetry the axes are the conductivity's principal ones, which are found anew at each doping and temperature.", "While one sign of carrier conducts, the coefficient depends on how the relaxation time changes with energy, and not on its length. The second set of values has scattering in proportion to the density of states, which in doped crystals missed measurements by more, nearly always falling short, and sometimes had the wrong sign.", "Doping only moves the Fermi level in the static crystal's bands, which is crude at 10²¹ per cm³. Phonon drag and polarons are left out, and whether the crystal can be so doped or so heated isn't calculated.", "The remaining notes are on the crystal's structure and ground state.", "In a chromate or an alkali metal's vanadate, the gap in r²SCAN can be too wide, as four were by 15 to 23% in our tests."], "caution": "Some of these results are doubtful; see the notes after them.", "structure": {"cell": {"a": 6.217, "b": 9.854, "c": 6.709, "beta": 108.01}, "sites": [["Rb", "2a", 0.1933, -0.0026, 0.1858], ["V", "2a", 0.1196, 0.3441, 0.3781], ["H", "2a", 0.0259, 0.11, 0.6513], ["H", "2a", 0.191, 0.612, 0.2665], ["H", "2a", 0.2755, 0.5536, 0.6914], ["H", "2a", 0.3176, 0.4204, 0.8173], ["H", "2a", 0.3909, 0.688, 0.0752], ["H", "2a", 0.4663, 0.1974, 0.6925], ["S", "2a", 0.4182, 0.8482, 0.7333], ["O", "2a", 0.0427, 0.2898, 0.1408], ["O", "2a", 0.066, 0.5547, 0.2842], ["O", "2a", 0.1785, 0.2055, 0.5218], ["O", "2a", 0.1829, 0.8759, 0.589], ["O", "2a", 0.2202, 0.4607, 0.6883], ["O", "2a", 0.38, 0.7091, 0.2129], ["O", "2a", 0.4374, 0.3908, 0.3995], ["O", "2a", 0.4447, 0.7032, 0.7822], ["O", "2a", 0.4672, 0.9322, 0.9198]], "relaxed_in": "r²SCAN", "starting_structure": "a calculated one from the Materials Project"}, "values": {"net_doping_per_cm3": [1e+18, 1e+19, 1e+20, 1e+21], "seebeck_coefficient_microvolt_per_K": {"300 K": [794, 595, 397, 198], "600 K": [848, 649, 451, 252], "900 K": [876, 678, 480, 281]}, "seebeck_coefficient_with_scattering_by_density_of_states_microvolt_per_K": {"300 K": [778, 580, 382, 191], "600 K": [855, 656, 458, 262], "900 K": [891, 693, 495, 297]}, "seebeck_coefficient_by_axis_microvolt_per_K": {"best conducting": {"300 K": [null, null, null, null], "600 K": [null, null, null, null], "900 K": [null, null, null, null]}, "second": {"300 K": [797, 598, 400, 200], "600 K": [843, 644, 446, 247], "900 K": [875, 677, 479, 280]}, "third": {"300 K": [782, 583, 385, 188], "600 K": [871, 673, 474, 279], "900 K": [903, 704, 506, 308]}}, "conductivity_over_relaxation_time_1e18_per_ohm_m_s": {"300 K": [0.0008, 0.008, 0.079, 0.71], "600 K": [0.00047, 0.0047, 0.047, 0.44], "900 K": [0.00036, 0.0036, 0.036, 0.34]}, "conductivity_over_relaxation_time_by_axis_1e18_per_ohm_m_s": {"best conducting": {"300 K": [null, null, null, null], "600 K": [null, null, null, null], "900 K": [null, null, null, null]}, "second": {"300 K": [0.001, 0.0099, 0.099, 0.89], "600 K": [0.00058, 0.0058, 0.058, 0.54], "900 K": [0.00043, 0.0043, 0.043, 0.42]}, "third": {"300 K": [0.00032, 0.0032, 0.031, 0.27], "600 K": [0.0002, 0.002, 0.019, 0.19], "900 K": [0.00017, 0.0017, 0.017, 0.16]}}, "fermi_level_below_the_valence_band_top_eV": {"300 K": [-0.2, -0.14, -0.08, -0.01], "600 K": [-0.44, -0.32, -0.2, -0.08], "900 K": [-0.69, -0.51, -0.33, -0.15]}, "conductivity_mass_in_electron_masses": {"300 K": [35, 35, 36, 40], "600 K": [60, 60, 60, 64], "900 K": [78, 79, 79, 82]}, "seebeck_mass_in_electron_masses": {"300 K": [10, 10, 10, 9.4], "600 K": [7.8, 7.8, 7.7, 7.5], "900 K": [6.5, 6.5, 6.4, 6.3]}, "highest_power_factor_over_relaxation_time_1e10_W_per_m_K2_s": {"300 K": 2.8, "600 K": 2.8, "900 K": 2.7}, "doping_at_that_power_factor_per_cm3": {"300 K": 1e+21, "600 K": 1e+21, "900 K": 1e+21}, "seebeck_coefficient_at_that_power_factor_microvolt_per_K": {"300 K": 198, "600 K": 252, "900 K": 281}, "gap_of_these_bands_eV": 4.69}, "ground_state": {"method": "r²SCAN", "program": "dft", "energy_above_hull_meV_per_atom": 4, "magnetic_order": "none"}, "notes_on_the_results": {"notes": ["The holes are so heavy that they may hop rather than move in bands, which the calculation assumes.", "The bands are r²SCAN's, corrected by a fit to HSE06's own levels at 37 k-points. Near the edges the fit misses a point that is left out of it by about 2 meV, on average.", "The bands have a gap of 4.69 eV, against a gap of 3.30 eV in r²SCAN with spin–orbit coupling.", "Within 0.3 eV of their top, the valence bands have maxima at the zone-boundary point k = (0, 0, 0.5) (one valley), at the zone-boundary point k = (0, 0.5, 0) (one valley, in one spin–orbit branch, 0.04 eV lower), at the zone-boundary point k = (0, 0, 0.5) (one valley, in one spin–orbit branch, 0.04 eV lower), at the zone-boundary point k = (0.5, 0, −0.5) (one valley, in one spin–orbit branch, 0.10 eV lower) and further off at other points. Here k is in the reciprocal axes of the conventional cell. Valleys with a barrier of under 15 meV between them count as one. Where the coupling parts the spins, a valley that is named for a point may lie beside it. Where two bands cross, the interpolation can make the crossing look like a valley.", "The sums count the calculated bands' states within 1.2 eV of the band edges, with BoltzTraP2's limit on the Fermi function's argument (fd._FD_XMAX) set to 60. For the second set, our script finds the mean squared velocity at each energy in bins of 0.005 meV, on up to eight randomly shifted k-meshes.", "BoltzTraP2 interpolated the bands from 504 k-points that symmetry leaves distinct, and misses further points near the edges by about 1 meV. The crystal's lattice planes lie up to 9.9 Å apart, so each k-point near a band edge was put on a line of 16 across the zone, at right angles to those planes. As a check, the sums were repeated with lines of half as many, and with a Fourier series that is smoother from one line to the next, each time with other random shifts. That changes the given tables of Seebeck coefficients and conductivities by 4% or less, with a coefficient's size taken as at least 86 μV/K and at most 500. Any that it changes by over 5%, or doesn't give, is null, as is an axis's coefficient wherever its conductivity is. So is any mass or power factor that rests on one, or itself changes by over 10%, or whose best doping isn't settled.", "The highest power factor is sought among the dopings of 10¹⁷ to 10²¹ per cm³ that give the coefficient the carriers' own sign, and leave the Fermi level within 0.5 eV of the gap. At 300, 600 and 900 K it is still rising at one of those limits."]}, "run_times": {"this_property": ["r²SCAN+SOC single point with band energies, 5 runs (36 atoms, 24 k-points): from 23 s (bands at 7 k-points) to 1.9 min (bands at 57 k-points) on 16 vCPUs, summing to 4.5 min.", "Gaussian-process model of a hybrid's correction to the bands, 3 runs: 1 to 2 s each on 4 vCPUs (AMD EPYC), summing to 5 s.", "HSE06+SOC single point with band energies, 3 runs (36 atoms, 12 k-points, light settings): from 3.3 min (bands at 12 k-points) to 4.2 min (bands at 9 k-points) on 32 vCPUs (Intel Xeon), summing to 11 min.", "r²SCAN+SOC single point with band energies, 5 runs (36 atoms, 24 k-points): from 95 s (bands at 77 k-points) to 4.9 min (bands at 78 k-points) on 16 vCPUs (Intel Xeon), summing to 16 min.", "BoltzTraP2, band interpolation and Boltzmann transport, 3 runs (36 atoms, 36 bands): from 32 s (280 irreducible k-points) to 45 s (504 irreducible k-points) on 4 vCPUs (AMD EPYC), summing to 1.9 min.", "BoltzTraP2, band interpolation and search for valleys (36 atoms, 36 bands, 124 irreducible k-points): 3 s on 4 vCPUs (AMD EPYC).", "Together these used 12 vCPU-hours."]}}